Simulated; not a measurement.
{"material": "amorphous Ga₀.₉Ti₀.₁O₁.₅₅ on InAlAs₂", "family": "amorphous insulators on silicon, germanium and other cubic channels", "design": {"channel": "InAlAs2", "host": "Ga", "guest": "Ti", "share": 0.1, "nitrogen": 0}, "what": "band alignment of amorphous Ga₀.₉Ti₀.₁O₁.₅₅ and InAlAs₂(001), as the mean of 10 stacks", "method": "A stack is periodic, with two abrupt interfaces on InAlAs₂(001), and has no native oxide, interlayer, hydrogen or fixed charge. Both of the channel's faces end in Al and In. The insulator has just enough extra anions to take the electrons of the faces' cut bonds. The channel is an unstrained, ordered cell of eight atoms, and not a random alloy. The insulator was melted and quenched between the faces by the learned potential PET-MAD, with every mass set to 25 u, under restraints that keep the channel whole, its back bonds free of anions, the anions apart and the film unpolarised. Then r²SCAN relaxed it for up to about eight steps at one k-point, with the channel's inner planes held, and lined up the two sides by the potentials at their atoms. The insulator's edges are medians over 6 cells of the glass alone, which PET-MAD quenched and r²SCAN relaxed. They are from PBE0 with 1/ε∞ of exact exchange, in one snapshot of PET-MAD's zero-point and 300 K vibrations. The channel's edges are HSE06's at r²SCAN's lattice, with the valence edge raised as spin–orbit coupling raises r²SCAN's. The code is our DFT code, but for the channel's lattice and spin–orbit shift and the glass's ε∞, which are VASP's. The optical permittivity is from r²SCAN in VASP.", "check_against_measurements": {"summary": "This method failed its check, against internal photoemission from one group on 12 channels and photoemission from seven groups on silicon. Between channels, a change in the insulator's conduction edge over the channel's valence edge was 0.68 eV off (root mean square), where 0.5 was allowed and predicting no change gives 0.70. A change of insulator was 0.69 eV off for electrons, against 0.64, and 0.87 for holes, against 0.92. Without silica, both were about twice as far off as predicting no change. Against internal photoemission, the conduction edges of insulators other than silica lay 0.5 eV too low on silicon, on average, and 0.5 eV too high on germanium. Barriers for holes were 0.7 eV too high on average, and Al₂O₃'s and HfO₂'s on silicon 0.9 to 2.3 eV too high. Nine of the alloy channels weren't compared, SiGe among them. The channel's gap, which the barrier for electrons subtracts, is unchecked, as are the density, the permittivity and the bonds.", "properties": {}}, "caveats": ["The potential feels no long-range field, and it sets where the ions near the interface end up, and so the interface's dipole. Melting eight pairs again in r²SCAN moved their mean barriers by up to 0.7 eV, and the standard errors leave that out.", "A stack has a gap if r²SCAN gives it over 0.3 eV at its one k-point. The others are averaged in, and the mean is unsound if they are the majority.", "By our own rule, a cell is partly crystallised if its cations' strongest Bragg peak is over half a perfect crystal's. Glassy ones have 0.15 to 0.4 of it, and some lie between.", "The hybrid's gaps of these glasses can miss those of real films by about 2 eV either way. Silica's is 9.9 eV against a measured 8.9 (Afanas'ev and Stesmans, 2000)."], "percent_of_stacks_with_a_gap": 100.0, "channel_gap_ev": 1.361, "values": {"electron_barrier_ev": 0.119, "hole_barrier_ev": 3.359, "insulator_gap_ev": 4.838, "density_g_cm3": 4.865, "optical_permittivity": 3.555}, "standard_errors_of_sampling": {"electron_barrier_ev": 0.112, "hole_barrier_ev": 0.114, "insulator_gap_ev": 0.069, "density_g_cm3": 0.058, "optical_permittivity": 0.035}, "standard_deviation_between_stacks_ev": 0.314, "with_the_glass_edges_from": {"r2scan": {"electron_barrier_ev": -0.527, "hole_barrier_ev": 2.165}, "hse06": {"electron_barrier_ev": -0.171, "hole_barrier_ev": 2.938}, "dielectric_dependent_pbe0_at_rest": {"electron_barrier_ev": 0.249, "hole_barrier_ev": 3.533}}, "partly_crystallised_but_counted_with_the_rest": {"stacks": "0 of 10", "cells_of_the_glass": "0 of 6"}, "definitions": "The barrier for holes is the channel's valence edge less the insulator's, and that for electrons is the insulator's conduction edge less the channel's. By our own rule, the glass's valence edge passes over one filled level for every 20 anions, which in oxides usually puts it 0.2 to 0.7 eV under the highest, and with nitrogen can put it further. Its conduction edge passes over up to as many empty levels that are spread over fewer than ten atoms.", "run_times": ["r²SCAN and HSE06 on the channel's crystal in our DFT code (8 atoms): 322 s on 16 vCPUs (Intel Xeon).", "melt, quench and vibrations of the glass with PET-MAD, 6 runs (120 atoms): 1,070 to 3,274 s each on 4 vCPUs (AMD EPYC, Intel Xeon).", "r²SCAN relaxation of the glass in our DFT code, 6 runs (120 atoms): 166 to 704 s each on 16 vCPUs (AMD EPYC, Intel Xeon).", "levels of the glass in our DFT code, once with HSE06 and twice with dielectric-dependent PBE0, 6 runs (120 atoms): 421 to 1,448 s each on 16 vCPUs (AMD EPYC, Intel Xeon).", "melt and quench of the insulator on the channel with PET-MAD, 10 runs (263 atoms): 583 to 2,825 s each on 16 vCPUs (AMD EPYC, Intel Xeon).", "r²SCAN relaxation of the stack in our DFT code, 10 runs (263 atoms): 262 to 551 s each on 16 vCPUs (AMD EPYC, Intel Xeon)."]}